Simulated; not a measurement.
{"material": "amorphous Ca₀.₈Ge₀.₂O₁.₂ on SiGe", "family": "amorphous insulators on silicon, germanium and other cubic channels", "design": {"channel": "SiGe", "host": "Ca", "guest": "Ge", "share": 0.2, "nitrogen": 0}, "what": "one periodic stack of amorphous Ca₀.₈Ge₀.₂O₁.₂ and SiGe(001), with two interfaces", "formula": "Ca48Ge56O88Si44", "method": "A stack is periodic, with two abrupt interfaces on SiGe(001), and has no native oxide, interlayer, hydrogen or fixed charge. The insulator has just enough extra anions to take the electrons of the faces' cut bonds. The channel is an unstrained, ordered cell of eight atoms, and not a random alloy. The insulator was melted and quenched between the faces by the learned potential PET-MAD, with every mass set to 25 u, under restraints that keep the channel whole, its back bonds free of anions, the anions apart and the film unpolarised. Then r²SCAN relaxed it for up to about eight steps at one k-point, with the channel's inner planes held, and lined up the two sides by the potentials at their atoms. The insulator's edges are medians over 6 cells of the glass alone, which PET-MAD quenched and r²SCAN relaxed. They are from PBE0 with 1/ε∞ of exact exchange, in one snapshot of PET-MAD's zero-point and 300 K vibrations. The channel's edges are HSE06's at r²SCAN's lattice, with the valence edge raised as spin–orbit coupling raises r²SCAN's. The code is our DFT code, but for the channel's lattice and spin–orbit shift and the glass's ε∞, which are VASP's.", "check_against_measurements": {"summary": "This method failed its check, against internal photoemission from one group on 12 channels and photoemission from seven groups on silicon. Between channels, a change in the insulator's conduction edge over the channel's valence edge was 0.68 eV off (root mean square), where 0.5 was allowed and predicting no change gives 0.70. A change of insulator was 0.69 eV off for electrons, against 0.64, and 0.87 for holes, against 0.92. Without silica, both were about twice as far off as predicting no change. Against internal photoemission, the conduction edges of insulators other than silica lay 0.5 eV too low on silicon, on average, and 0.5 eV too high on germanium. Barriers for holes were 0.7 eV too high on average, and Al₂O₃'s and HfO₂'s on silicon 0.9 to 2.3 eV too high. Nine of the alloy channels weren't compared, SiGe among them. The channel's gap, which the barrier for electrons subtracts, is unchecked, as are the density, the permittivity and the bonds.", "properties": {}}, "caveats": ["The potential feels no long-range field, and it sets where the ions near the interface end up, and so the interface's dipole. Melting eight pairs again in r²SCAN moved their mean barriers by up to 0.7 eV, and the standard errors leave that out.", "A stack has a gap if r²SCAN gives it over 0.3 eV at its one k-point. The others are averaged in, and the mean is unsound if they are the majority.", "By our own rule, a cell is partly crystallised if its cations' strongest Bragg peak is over half a perfect crystal's. Glassy ones have 0.15 to 0.4 of it, and some lie between.", "The hybrid's gaps of these glasses can miss those of real films by about 2 eV either way. Silica's is 9.9 eV against a measured 8.9 (Afanas'ev and Stesmans, 2000)."], "this_stack": {"electron_barrier_ev": 1.434, "hole_barrier_ev": 3.006, "r2scan_gap_at_one_k_point_ev": 0.785}, "mean_of_all_stacks": {"electron_barrier_ev": 1.367, "hole_barrier_ev": 3.074, "percent_with_a_gap": 90.0}, "partly_crystallised": false, "strongest_bragg_peak_of_the_cations": 0.16, "mean_atom_of_the_channel_faces": {"bonds_to_insulator_anions": 2.125, "bonds_to_insulator_cations": 0.0, "bonds_along_the_face": 0.0, "share_with_under_four_bonds": 0.0}, "largest_force_left_ev_angstrom": 0.593, "quench_ps": 14.1, "structure_from_learned_potential": {"lattice_angstrom": [[11.106, 0.0, 0.0], [0.0, 11.106, 0.0], [0.0, 0.0, 34.671]], "sites_fractional": [["Si", 0.0327, 0.0248, 0.4002], ["Ge", 0.2486, 0.2406, 0.394], ["Si", 0.9961, 0.4633, 0.4264], ["Ge", 0.2753, 0.7563, 0.398], ["Si", 0.4903, 0.9634, 0.3991], ["Ge", 0.7722, 0.2728, 0.4045], ["Si", 0.5393, 0.5261, 0.3999], ["Ge", 0.749, 0.7333, 0.3885], ["Si", 0.1135, 0.3916, 0.3655], ["Ge", 0.3898, 0.1145, 0.3594], ["Si", 0.1257, 0.8743, 0.3612], ["Ge", 0.3915, 0.6195, 0.3586], ["Si", 0.6306, 0.377, 0.3611], ["Ge", 0.8857, 0.1307, 0.362], ["Si", 0.621, 0.8712, 0.3551], ["Ge", 0.9039, 0.6059, 0.3602], ["Si", 0.0067, 0.2575, 0.3218], ["Ge", 0.2491, 0.0001, 0.3202], ["Si", 0.0044, 0.7502, 0.3206], ["Ge", 0.2456, 0.5009, 0.322], ["Si", 0.5075, 0.2506, 0.3214], ["Ge", 0.7515, 0.0067, 0.3211], ["Si", 0.5016, 0.7486, 0.3174], ["Ge", 0.7536, 0.5035, 0.3203], ["Si", 0.1223, 0.125, 0.2803], ["Ge", 0.3778, 0.375, 0.2803], ["Si", 0.1223, 0.625, 0.2803], ["Ge", 0.3778, 0.875, 0.2803], ["Si", 0.6223, 0.125, 0.2803], ["Ge", 0.8778, 0.375, 0.2803], ["Si", 0.6223, 0.625, 0.2803], ["Ge", 0.8778, 0.875, 0.2803], ["Si", 0.0027, 0.0, 0.2402], ["Ge", 0.2472, 0.25, 0.2402], ["Si", 0.0027, 0.5, 0.2402], ["Ge", 0.2472, 0.75, 0.2402], ["Si", 0.5027, 0.0, 0.2402], ["Ge", 0.7472, 0.25, 0.2402], ["Si", 0.5027, 0.5, 0.2402], ["Ge", 0.7472, 0.75, 0.2402], ["Si", 0.1223, 0.375, 0.2002], ["Ge", 0.3778, 0.125, 0.2002], ["Si", 0.1223, 0.875, 0.2002], ["Ge", 0.3778, 0.625, 0.2002], ["Si", 0.6223, 0.375, 0.2002], ["Ge", 0.8778, 0.125, 0.2002], ["Si", 0.6223, 0.875, 0.2002], ["Ge", 0.8778, 0.625, 0.2002], ["Si", 0.0027, 0.25, 0.1602], ["Ge", 0.2472, 0.0, 0.1602], ["Si", 0.0027, 0.75, 0.1602], ["Ge", 0.2472, 0.5, 0.1602], ["Si", 0.5027, 0.25, 0.1602], ["Ge", 0.7472, 0.0, 0.1602], ["Si", 0.5027, 0.75, 0.1602], ["Ge", 0.7472, 0.5, 0.1602], ["Si", 0.1223, 0.125, 0.1201], ["Ge", 0.3778, 0.375, 0.1201], ["Si", 0.1223, 0.625, 0.1201], ["Ge", 0.3778, 0.875, 0.1201], ["Si", 0.6223, 0.125, 0.1201], ["Ge", 0.8778, 0.375, 0.1201], ["Si", 0.6223, 0.625, 0.1201], ["Ge", 0.8778, 0.875, 0.1201], ["Si", 0.0084, 0.9972, 0.0798], ["Ge", 0.2567, 0.2397, 0.0771], ["Si", 0.0077, 0.5, 0.0791], ["Ge", 0.2434, 0.7488, 0.0791], ["Si", 0.503, 0.0051, 0.0776], ["Ge", 0.7413, 0.2529, 0.08], ["Si", 0.5104, 0.4961, 0.0799], ["Ge", 0.7477, 0.7484, 0.0783], ["Si", 0.1315, 0.3713, 0.0399], ["Ge", 0.3927, 0.1251, 0.0299], ["Si", 0.1243, 0.875, 0.0362], ["Ge", 0.383, 0.624, 0.043], ["Si", 0.6171, 0.3671, 0.0361], ["Ge", 0.8812, 0.1287, 0.0444], ["Si", 0.6243, 0.8813, 0.0381], ["Ge", 0.8848, 0.6264, 0.0384], ["Si", 0.9924, 0.2588, 0.004], ["Ge", 0.2754, 0.9627, 0.9894], ["Si", 0.9785, 0.7727, 0.9968], ["Ge", 0.2755, 0.4827, 0.0003], ["Si", 0.4749, 0.259, 0.9763], ["Ge", 0.7715, 0.0002, 0.9989], ["Si", 0.4897, 0.7587, 0.0029], ["Ge", 0.7779, 0.4762, 0.999], ["Ge", 0.0151, 0.2733, 0.6642], ["O", 0.7874, 0.8011, 0.8809], ["O", 0.4734, 0.4917, 0.5825], ["Ge", 0.0873, 0.2347, 0.8725], ["O", 0.066, 0.2754, 0.8238], ["O", 0.7698, 0.9959, 0.514], ["O", 0.9142, 0.7818, 0.5104], ["Ca", 0.6849, 0.5644, 0.6729], ["O", 0.0256, 0.6738, 0.6191], ["O", 0.5691, 0.3905, 0.6563], ["Ca", 0.5782, 0.1774, 0.6334], ["O", 0.557, 0.0148, 0.4362], ["O", 0.7727, 0.5278, 0.9501], ["O", 0.464, 0.4119, 0.7268], ["Ca", 0.8136, 0.1102, 0.8487], ["Ca", 0.0623, 0.8012, 0.4675], ["Ca", 0.6179, 0.441, 0.9131], ["O", 0.4943, 0.301, 0.8013], ["Ca", 0.6629, 0.6144, 0.5645], ["Ge", 0.4231, 0.4204, 0.7791], ["Ge", 0.4159, 0.4166, 0.6334], ["O", 0.5468, 0.268, 0.5145], ["O", 0.7625, 0.0589, 0.9512], ["O", 0.3095, 0.2727, 0.4394], ["Ca", 0.8286, 0.6446, 0.8391], ["Ca", 0.2781, 0.1884, 0.8047], ["O", 0.7933, 0.8094, 0.4303], ["Ca", 0.0715, 0.0261, 0.7067], ["Ca", 0.5712, 0.4527, 0.4952], ["Ca", 0.0037, 0.8546, 0.7857], ["O", 0.4623, 0.5732, 0.7845], ["Ge", 0.3819, 0.5852, 0.5506], ["O", 0.2353, 0.6436, 0.6806], ["O", 0.7176, 0.2578, 0.8828], ["O", 0.3714, 0.0084, 0.8173], ["O", 0.844, 0.7457, 0.783], ["O", 0.6966, 0.1174, 0.5862], ["O", 0.4743, 0.4815, 0.4383], ["Ca", 0.0882, 0.1856, 0.4762], ["Ca", 0.2654, 0.9027, 0.7776], ["O", 0.5926, 0.1827, 0.7007], ["O", 0.9865, 0.9871, 0.4425], ["Ca", 0.4044, 0.6282, 0.7212], ["O", 0.6451, 0.9308, 0.7447], ["O", 0.0734, 0.4259, 0.5738], ["O", 0.3399, 0.4723, 0.517], ["O", 0.6707, 0.5364, 0.8597], ["Ge", 0.6418, 0.8478, 0.868], ["O", 0.4313, 0.9818, 0.5218], ["O", 0.3843, 0.8376, 0.98], ["Ca", 0.8029, 0.6545, 0.4728], ["O", 0.0766, 0.3891, 0.4578], ["O", 0.8988, 0.3634, 0.9862], ["Ge", 0.2149, 0.7986, 0.6911], ["Ge", 0.8422, 0.8846, 0.5416], ["O", 0.7415, 0.5152, 0.7846], ["Ca", 0.6822, 0.3578, 0.8239], ["O", 0.5856, 0.798, 0.8231], ["O", 0.9765, 0.4406, 0.7564], ["Ge", 0.5861, 0.3357, 0.7059], ["O", 0.0859, 0.367, 0.9], ["O", 0.418, 0.1855, 0.9398], ["O", 0.346, 0.8357, 0.7178], ["Ca", 0.9861, 0.2028, 0.7694], ["O", 0.1334, 0.1293, 0.4093], ["O", 0.8667, 0.3993, 0.4185], ["O", 0.1173, 0.883, 0.8421], ["O", 0.5803, 0.6961, 0.7044], ["O", 0.2915, 0.7314, 0.8717], ["Ca", 0.9679, 0.4356, 0.5187], ["O", 0.7858, 0.9184, 0.6635], ["Ca", 0.554, 0.8949, 0.6885], ["Ca", 0.1304, 0.828, 0.5922], ["Ca", 0.8504, 0.2482, 0.9324], ["O", 0.1679, 0.6909, 0.7954], ["O", 0.2201, 0.0188, 0.5773], ["Ca", 0.8507, 0.7727, 0.6228], ["O", 0.2731, 0.6711, 0.5727], ["O", 0.6446, 0.6226, 0.413], ["O", 0.045, 0.62, 0.8603], ["Ca", 0.1784, 0.5487, 0.6203], ["Ca", 0.7236, 0.7278, 0.9404], ["O", 0.4906, 0.9973, 0.6314], ["Ca", 0.6453, 0.7062, 0.7701], ["Ca", 0.3006, 0.0681, 0.6348], ["O", 0.4005, 0.2653, 0.6138], ["O", 0.7578, 0.5104, 0.5156], ["O", 0.2438, 0.6964, 0.4445], ["O", 0.2687, 0.3975, 0.7813], ["Ca", 0.0458, 0.5506, 0.9252], ["O", 0.0194, 0.7259, 0.9554], ["O", 0.0836, 0.8072, 0.7203], ["O", 0.2065, 0.9037, 0.5019], ["O", 0.958, 0.2375, 0.5229], ["Ge", 0.1567, 0.7278, 0.8455], ["Ca", 0.385, 0.2988, 0.55], ["Ca", 0.3008, 0.3518, 0.9158], ["O", 0.8728, 0.8734, 0.9831], ["O", 0.9391, 0.9287, 0.5798], ["Ca", 0.1054, 0.4776, 0.8093], ["Ca", 0.0579, 0.582, 0.7112], ["Ca", 0.9256, 0.4821, 0.6161], ["O", 0.0556, 0.4273, 0.6662], ["O", 0.6421, 0.0063, 0.8619], ["Ca", 0.0118, 0.9937, 0.9376], ["O", 0.4906, 0.6656, 0.5231], ["O", 0.2263, 0.5352, 0.9548], ["Ca", 0.8485, 0.0646, 0.6237], ["Ca", 0.4853, 0.6243, 0.8499], ["O", 0.2125, 0.9686, 0.9428], ["O", 0.2347, 0.1774, 0.8721], ["O", 0.1683, 0.0753, 0.7607], ["O", 0.9752, 0.1319, 0.8882], ["Ca", 0.3771, 0.6679, 0.9292], ["Ca", 0.7677, 0.9998, 0.4505], ["Ge", 0.2765, 0.0148, 0.5308], ["O", 0.7608, 0.5931, 0.6169], ["O", 0.545, 0.7878, 0.9025], ["O", 0.7853, 0.1952, 0.7924], ["O", 0.9801, 0.5958, 0.4454], ["Ca", 0.0681, 0.2263, 0.5784], ["O", 0.0234, 0.1739, 0.968], ["O", 0.7232, 0.8101, 0.5665], ["O", 0.7351, 0.2058, 0.448], ["O", 0.4289, 0.4953, 0.8972], ["O", 0.5537, 0.6725, 0.9721], ["O", 0.2607, 0.1652, 0.5138], ["O", 0.6116, 0.284, 0.9612], ["O", 0.7326, 0.3946, 0.7143], ["Ca", 0.7502, 0.1973, 0.5283], ["O", 0.1907, 0.9006, 0.6534], ["Ca", 0.4546, 0.154, 0.4729], ["Ca", 0.2754, 0.4727, 0.4565], ["Ca", 0.5606, 0.9987, 0.8003], ["Ge", 0.8306, 0.4906, 0.7453], ["Ca", 0.577, 0.9603, 0.5729], ["Ca", 0.387, 0.8085, 0.4851], ["Ca", 0.7583, 0.1031, 0.7347], ["Ca", 0.2819, 0.9698, 0.8766], ["O", 0.8524, 0.6049, 0.7096], ["O", 0.387, 0.3786, 0.9795], ["O", 0.9469, 0.199, 0.7028], ["O", 0.9211, 0.9948, 0.7481], ["O", 0.1276, 0.1723, 0.648], ["O", 0.3871, 0.8685, 0.4156], ["Ca", 0.5985, 0.1229, 0.9153], ["O", 0.9149, 0.2659, 0.6235], ["Ca", 0.8266, 0.8333, 0.7225]]}, "structure_after_r2scan": {"lattice_angstrom": [[11.106, 0.0, 0.0], [0.0, 11.106, 0.0], [0.0, 0.0, 34.671]], "sites_fractional": [["Si", 0.0293, 0.0199, 0.4009], ["Ge", 0.2487, 0.2293, 0.3984], ["Si", 0.9949, 0.4419, 0.4282], ["Ge", 0.2654, 0.7502, 0.3977], ["Si", 0.4857, 0.9509, 0.3994], ["Ge", 0.7637, 0.2653, 0.4034], ["Si", 0.5354, 0.5211, 0.4007], ["Ge", 0.7468, 0.7261, 0.3893], ["Si", 0.1157, 0.3803, 0.3687], ["Ge", 0.3902, 0.1117, 0.3609], ["Si", 0.1194, 0.8687, 0.3612], ["Ge", 0.3885, 0.6173, 0.3594], ["Si", 0.6289, 0.3757, 0.3608], ["Ge", 0.8829, 0.1254, 0.3624], ["Si", 0.6197, 0.8632, 0.3558], ["Ge", 0.9015, 0.6009, 0.3608], ["Si", 0.0047, 0.2545, 0.3224], ["Ge", 0.2472, 0.9969, 0.321], ["Si", 0.9977, 0.7461, 0.3202], ["Ge", 0.2422, 0.4962, 0.3229], ["Si", 0.5053, 0.2489, 0.3214], ["Ge", 0.748, 0.0019, 0.3211], ["Si", 0.4983, 0.7453, 0.3172], ["Ge", 0.7514, 0.5024, 0.3198], ["Si", 0.1223, 0.125, 0.2803], ["Ge", 0.3778, 0.375, 0.2803], ["Si", 0.1223, 0.625, 0.2803], ["Ge", 0.3778, 0.875, 0.2803], ["Si", 0.6223, 0.125, 0.2803], ["Ge", 0.8778, 0.375, 0.2803], ["Si", 0.6223, 0.625, 0.2803], ["Ge", 0.8778, 0.875, 0.2803], ["Si", 0.0027, 0.0, 0.2402], ["Ge", 0.2472, 0.25, 0.2402], ["Si", 0.0027, 0.5, 0.2402], ["Ge", 0.2472, 0.75, 0.2402], ["Si", 0.5027, 0.0, 0.2402], ["Ge", 0.7472, 0.25, 0.2402], ["Si", 0.5027, 0.5, 0.2402], ["Ge", 0.7472, 0.75, 0.2402], ["Si", 0.1223, 0.375, 0.2002], ["Ge", 0.3778, 0.125, 0.2002], ["Si", 0.1223, 0.875, 0.2002], ["Ge", 0.3778, 0.625, 0.2002], ["Si", 0.6223, 0.375, 0.2002], ["Ge", 0.8778, 0.125, 0.2002], ["Si", 0.6223, 0.875, 0.2002], ["Ge", 0.8778, 0.625, 0.2002], ["Si", 0.0027, 0.25, 0.1602], ["Ge", 0.2472, 0.0, 0.1602], ["Si", 0.0027, 0.75, 0.1602], ["Ge", 0.2472, 0.5, 0.1602], ["Si", 0.5027, 0.25, 0.1602], ["Ge", 0.7472, 0.0, 0.1602], ["Si", 0.5027, 0.75, 0.1602], ["Ge", 0.7472, 0.5, 0.1602], ["Si", 0.1223, 0.125, 0.1201], ["Ge", 0.3778, 0.375, 0.1201], ["Si", 0.1223, 0.625, 0.1201], ["Ge", 0.3778, 0.875, 0.1201], ["Si", 0.6223, 0.125, 0.1201], ["Ge", 0.8778, 0.375, 0.1201], ["Si", 0.6223, 0.625, 0.1201], ["Ge", 0.8778, 0.875, 0.1201], ["Si", 0.0084, 0.9967, 0.0808], ["Ge", 0.2521, 0.2416, 0.0789], ["Si", 0.0037, 0.5018, 0.08], ["Ge", 0.2436, 0.7493, 0.0803], ["Si", 0.5045, 0.002, 0.0777], ["Ge", 0.7436, 0.2501, 0.0806], ["Si", 0.5062, 0.4956, 0.0787], ["Ge", 0.7475, 0.7492, 0.0785], ["Si", 0.1212, 0.3685, 0.0423], ["Ge", 0.3761, 0.1155, 0.0337], ["Si", 0.1227, 0.8734, 0.0377], ["Ge", 0.3777, 0.6253, 0.0426], ["Si", 0.6377, 0.3797, 0.0358], ["Ge", 0.8817, 0.1253, 0.0453], ["Si", 0.6254, 0.8784, 0.0373], ["Ge", 0.8891, 0.6334, 0.0381], ["Si", 0.9922, 0.2501, 0.0042], ["Ge", 0.2682, 0.9589, 0.9926], ["Si", 0.981, 0.7804, 0.9963], ["Ge", 0.2526, 0.488, 0.004], ["Si", 0.4462, 0.2569, 0.9867], ["Ge", 0.7742, 0.9996, 0.0], ["Si", 0.4882, 0.7569, 0.0028], ["Ge", 0.7925, 0.4808, 0.9994], ["Ge", 0.9904, 0.2626, 0.6625], ["O", 0.7641, 0.8097, 0.8784], ["O", 0.4611, 0.4926, 0.5826], ["Ge", 0.072, 0.2402, 0.8719], ["O", 0.0549, 0.2918, 0.8244], ["O", 0.7673, 0.9889, 0.5125], ["O", 0.9015, 0.766, 0.5119], ["Ca", 0.6551, 0.5664, 0.6735], ["O", 0.9983, 0.6588, 0.6301], ["O", 0.5456, 0.3885, 0.6565], ["Ca", 0.5599, 0.176, 0.6323], ["O", 0.5513, 0.9841, 0.4393], ["O", 0.7676, 0.5093, 0.9496], ["O", 0.4426, 0.4106, 0.7283], ["Ca", 0.7937, 0.1125, 0.8479], ["Ca", 0.0472, 0.7925, 0.466], ["Ca", 0.5939, 0.4235, 0.9164], ["O", 0.4767, 0.3086, 0.8048], ["Ca", 0.6414, 0.6167, 0.5643], ["Ge", 0.4062, 0.424, 0.7799], ["Ge", 0.3959, 0.4121, 0.6281], ["O", 0.541, 0.2659, 0.5134], ["O", 0.7496, 0.0749, 0.9558], ["O", 0.3122, 0.2593, 0.4441], ["Ca", 0.8114, 0.6488, 0.8388], ["Ca", 0.2602, 0.1942, 0.8062], ["O", 0.799, 0.7978, 0.4315], ["Ca", 0.0545, 0.0297, 0.7086], ["Ca", 0.5551, 0.4534, 0.4971], ["Ca", 0.9796, 0.8771, 0.7949], ["O", 0.4444, 0.5762, 0.7864], ["Ge", 0.3607, 0.5806, 0.5508], ["O", 0.2076, 0.6405, 0.6826], ["O", 0.7006, 0.2582, 0.8878], ["O", 0.3497, 0.0107, 0.8188], ["O", 0.8257, 0.7628, 0.7874], ["O", 0.674, 0.1067, 0.5857], ["O", 0.4694, 0.4716, 0.4388], ["Ca", 0.0642, 0.1674, 0.478], ["Ca", 0.2477, 0.905, 0.7767], ["O", 0.5728, 0.1821, 0.7018], ["O", 0.9765, 0.9846, 0.4431], ["Ca", 0.3776, 0.6276, 0.7209], ["O", 0.6314, 0.9326, 0.7457], ["O", 0.0435, 0.4247, 0.5733], ["O", 0.3292, 0.4643, 0.5174], ["O", 0.6553, 0.5552, 0.8718], ["Ge", 0.618, 0.8533, 0.8653], ["O", 0.4111, 0.9992, 0.5213], ["O", 0.3807, 0.8392, 0.9825], ["Ca", 0.7944, 0.6386, 0.4711], ["O", 0.0749, 0.3675, 0.4602], ["O", 0.8995, 0.3575, 0.9877], ["Ge", 0.1864, 0.7952, 0.6928], ["Ge", 0.8285, 0.8736, 0.5407], ["O", 0.7251, 0.5213, 0.7896], ["Ca", 0.6644, 0.3607, 0.8259], ["O", 0.5582, 0.8, 0.8217], ["O", 0.9524, 0.4486, 0.7558], ["Ge", 0.5622, 0.3352, 0.7055], ["O", 0.053, 0.36, 0.9045], ["O", 0.4491, 0.2191, 0.9417], ["O", 0.3157, 0.831, 0.7205], ["Ca", 0.9694, 0.2155, 0.7696], ["O", 0.1325, 0.1194, 0.4128], ["O", 0.8618, 0.3783, 0.4248], ["O", 0.0791, 0.8896, 0.8647], ["O", 0.5505, 0.6985, 0.7046], ["O", 0.2721, 0.7335, 0.8759], ["Ca", 0.9504, 0.4316, 0.5152], ["O", 0.7668, 0.9137, 0.6656], ["Ca", 0.5516, 0.8965, 0.6866], ["Ca", 0.1116, 0.8111, 0.5956], ["Ca", 0.8656, 0.2544, 0.9299], ["O", 0.1418, 0.7362, 0.8032], ["O", 0.2237, 0.9712, 0.5793], ["Ca", 0.828, 0.7666, 0.6235], ["O", 0.246, 0.6513, 0.5755], ["O", 0.6418, 0.6159, 0.4154], ["O", 0.0267, 0.6196, 0.8629], ["Ca", 0.1505, 0.5298, 0.6198], ["Ca", 0.687, 0.6883, 0.9264], ["O", 0.4748, 0.9955, 0.6331], ["Ca", 0.6281, 0.7176, 0.7675], ["Ca", 0.2818, 0.0575, 0.6335], ["O", 0.3859, 0.2594, 0.6093], ["O", 0.7405, 0.5096, 0.518], ["O", 0.2338, 0.693, 0.4447], ["O", 0.2517, 0.4039, 0.7836], ["Ca", 0.0246, 0.55, 0.9271], ["O", 0.0269, 0.7331, 0.9553], ["O", 0.0519, 0.8097, 0.7209], ["O", 0.1914, 0.904, 0.499], ["O", 0.9308, 0.2344, 0.5229], ["Ge", 0.1299, 0.741, 0.8541], ["Ca", 0.3689, 0.277, 0.5439], ["Ca", 0.2831, 0.3543, 0.9194], ["O", 0.8833, 0.8864, 0.9826], ["O", 0.9238, 0.9122, 0.5807], ["Ca", 0.0874, 0.494, 0.8053], ["Ca", 0.0108, 0.5917, 0.6969], ["Ca", 0.8897, 0.4655, 0.6125], ["O", 0.0226, 0.4173, 0.6637], ["O", 0.6193, 0.0122, 0.8597], ["Ca", 0.0182, 0.975, 0.9289], ["O", 0.4644, 0.6734, 0.5259], ["O", 0.207, 0.5295, 0.9568], ["Ca", 0.8274, 0.0515, 0.6209], ["Ca", 0.4623, 0.6283, 0.8519], ["O", 0.2184, 0.9761, 0.9449], ["O", 0.2203, 0.1853, 0.8749], ["O", 0.1472, 0.0794, 0.7646], ["O", 0.961, 0.1316, 0.8844], ["Ca", 0.3538, 0.6692, 0.9325], ["Ca", 0.7626, 0.9888, 0.4483], ["Ge", 0.2545, 0.0072, 0.5317], ["O", 0.7355, 0.5907, 0.6181], ["O", 0.5193, 0.7989, 0.9006], ["O", 0.767, 0.2091, 0.7944], ["O", 0.9761, 0.5706, 0.4508], ["Ca", 0.0488, 0.2251, 0.5744], ["O", 0.0223, 0.1671, 0.9677], ["O", 0.7045, 0.8105, 0.5669], ["O", 0.7003, 0.1941, 0.444], ["O", 0.4106, 0.4964, 0.9009], ["O", 0.5408, 0.6684, 0.9702], ["O", 0.2021, 0.1583, 0.5277], ["O", 0.5837, 0.3089, 0.996], ["O", 0.7051, 0.3991, 0.7175], ["Ca", 0.7319, 0.1875, 0.5284], ["O", 0.1657, 0.899, 0.6558], ["Ca", 0.4929, 0.1676, 0.4612], ["Ca", 0.2669, 0.4644, 0.4558], ["Ca", 0.5365, 0.0017, 0.7984], ["Ge", 0.8042, 0.4946, 0.7475], ["Ca", 0.5496, 0.9549, 0.5725], ["Ca", 0.3771, 0.8207, 0.482], ["Ca", 0.7417, 0.1095, 0.7353], ["Ca", 0.2776, 0.9696, 0.8786], ["O", 0.8114, 0.6169, 0.7146], ["O", 0.355, 0.3703, 0.9869], ["O", 0.9268, 0.1981, 0.7038], ["O", 0.9039, 0.0073, 0.7535], ["O", 0.1081, 0.1647, 0.6489], ["O", 0.3731, 0.8659, 0.4144], ["Ca", 0.5957, 0.1079, 0.9169], ["O", 0.8896, 0.2502, 0.6226], ["Ca", 0.8259, 0.8399, 0.725]]}, "definitions": "The barrier for holes is the channel's valence edge less the insulator's, and that for electrons is the insulator's conduction edge less the channel's. By our own rule, the glass's valence edge passes over one filled level for every 20 anions, which in oxides usually puts it 0.2 to 0.7 eV under the highest, and with nitrogen can put it further. Its conduction edge passes over up to as many empty levels that are spread over fewer than ten atoms.", "run_times": ["r²SCAN and HSE06 on the channel's crystal in our DFT code (8 atoms): 40 s on 16 vCPUs (AMD EPYC).", "melt, quench and vibrations of the glass with PET-MAD, 6 runs (110 atoms): 808 to 2,620 s each on 4 vCPUs (AMD EPYC, Intel Xeon).", "r²SCAN relaxation of the glass in our DFT code, 6 runs (110 atoms): 103 to 399 s each on 16 vCPUs (AMD EPYC).", "levels of the glass in our DFT code, once with HSE06 and twice with dielectric-dependent PBE0, 6 runs (110 atoms): 391 to 839 s each on 16 vCPUs (AMD EPYC, Intel Xeon).", "melt and quench of the insulator on the channel with PET-MAD, 10 runs (236 atoms): 780 to 1,781 s each on 16 vCPUs (AMD EPYC, Intel Xeon).", "r²SCAN relaxation of the stack in our DFT code, 10 runs (236 atoms): 218 to 435 s each on 16 vCPUs (AMD EPYC, Intel Xeon)."]}